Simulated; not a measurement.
{"formula": "Ti4SnN2Se", "space_group": "P-6m2", "property": "relaxed structure and formation energy", "method": {"name": "r²SCAN", "program": "dft", "known_error": "On compounds other than oxides and halides in our tests, it missed measured formation enthalpies by 0.06 eV per atom and volumes by 1.6% on average. Its competing phases and elements may have used any of our builds. Put on one zero, their energies agreed within 0.13 meV per atom in nine of ten, but about one magnetic run in fifty ended in another state."}, "notes": ["A learned potential took the relaxation's first steps, and DFT finished it. No distortion of lower symmetry was looked for, except any that an order of spins or orbitals brings, so the crystal may be unstable against one.", "The values with spin–orbit coupling rest on a further run, with no atom moved. All the others leave it out.", "The hull is built from a list of measured and predicted phases of these elements, in the same method. Most of those were relaxed by a learned potential and then loosely by DFT, which in a few left the potential's cell as it was.", "In our tests the cohesive energies of 22 transition metals missed by 0.4 eV per atom on average, and a compound carries its elements' errors in proportion.", "The states at the Fermi level are averaged over about 0.1 eV.", "A label such as Ti1 counts that element's sites, in the structure's order.", "Our list of phases has no other structure of this formula, so none was compared."], "structure": {"cell": {"a": 3.212, "c": 12.379}, "sites": [["Ti", "2g", 0, 0, 0.3509], ["Ti", "2h", "1/3", "2/3", 0.1858], ["Sn", "1a", 0, 0, 0], ["N", "2i", "2/3", "1/3", 0.2675], ["Se", "1d", "1/3", "2/3", 0.5]], "relaxed_in": "r²SCAN", "before_relaxation": {"source": "a calculated one from the Open Quantum Materials Database", "space_group": "P-6m2", "cell": {"a": 3.209, "c": 12.413}, "sites": [["Ti", "2g", 0, 0, 0.3513], ["Ti", "2h", "1/3", "2/3", 0.1851], ["Sn", "1a", 0, 0, 0], ["N", "2i", "2/3", "1/3", 0.2669], ["Se", "1d", "1/3", "2/3", 0.5]]}}, "values": {"formation_energy_eV_per_atom": -1.354, "energy_above_hull_meV_per_atom": 43, "cohesive_energy_eV_per_atom": 5.62, "band_gap_eV": 0.0, "states_at_fermi_level_per_eV_per_atom": 0.52, "unenhanced_sommerfeld_coefficient_mJ_per_K2_per_mol_of_atoms": 1.24, "density_g_per_cm3": 6.26, "volume_Å3_per_atom": 13.82, "magnetic_order": "none", "formation_energy_with_spin_orbit_eV_per_atom": -1.354, "band_gap_with_spin_orbit_eV": 0.0, "states_at_fermi_level_with_spin_orbit_per_eV_per_atom": 0.53, "dimensions_of_bonding": 3, "is_polar": false, "nearest_neighbours_Å": {"Ti–N": 2.11, "Ti–Se": 2.62, "Ti–Sn": 2.95}, "neighbours": {"Ti1": "3 N at 2.12 Å, 3 Se at 2.62 Å and 9 Ti (3 at 2.76 and 6 at 3.21 Å) [TiN₃Se₃ octahedron, angles 76 to 98°]", "Ti2": "3 N at 2.11 Å, 9 Ti (3 at 2.76 and 6 at 3.21 Å) and 3 Sn at 2.95 Å", "Sn": "6 Ti at 2.95 Å and 6 Sn at 3.21 Å [anticuboctahedron]", "N": "6 Ti (3 at 2.11 and 3 at 2.12 Å)", "Se": "6 Ti at 2.62 Å"}, "lowest_mixture_of_other_formulas": [{"formula": "Ti6N5", "space_group": "C2/m", "share_of_atoms": 0.505, "formation_energy_eV_per_atom": -1.854, "structure_is_from": "Alexandria"}, {"formula": "Ti3Se4", "space_group": "P6_3/m", "share_of_atoms": 0.219, "formation_energy_eV_per_atom": -1.366, "structure_is_from": "the Materials Project"}, {"formula": "Ti2Sn3", "space_group": "Cmce", "share_of_atoms": 0.175, "formation_energy_eV_per_atom": -0.303, "structure_is_from": "the Materials Project"}, {"formula": "Ti3SnN", "space_group": "Cmcm", "share_of_atoms": 0.101, "formation_energy_eV_per_atom": -1.076, "structure_is_from": "OQMD"}], "energy_above_that_mixture_meV_per_atom": 43}, "notes_on_the_results": {"notes": ["Through its 3 N and 3 Se, Ti1 shares a face with 1 Ti, edges with 9 Ti, and corners with 9 Ti (Ti–N/Se–Ti 138 to 179°). Through its 3 N, Ti2 shares edges with 3 Ti, and corners with 9 Ti (Ti–N–Ti 99 to 179°). That count leaves out Sn.", "The formation energy is relative to ω-Ti (lower in r²SCAN than its usual form), grey Sn, N₂ molecules and trigonal Se.", "No lower state came from starting with parallel or opposed spins."]}, "run_times": {"relaxation_and_ground_state": ["The learned potential PET-MAD, first guess at the structure, which DFT may not use (8 atoms): 10 s on 4 vCPUs (AMD EPYC).", "r²SCAN single point, 10 runs (8 atoms): from 7 s (363 k-points, light settings) to 17 s (363 k-points, spin-polarised, light settings) on 4 vCPUs (AMD EPYC), summing to 2.1 min.", "r²SCAN single point, 2 runs (16 atoms, 216 k-points, spin-polarised, light settings): 8 to 14 s each on 16 vCPUs (AMD EPYC).", "r²SCAN relaxation (8 atoms, 432 k-points, 6 steps): 17 s on 4 vCPUs (AMD EPYC).", "r²SCAN relaxation (8 atoms, 900 k-points, 4 steps): 10 s on 16 vCPUs (AMD EPYC).", "r²SCAN single point with band energies (8 atoms, 576 k-points, bands at 184 k-points): 23 s on 4 vCPUs (AMD EPYC).", "r²SCAN single point with density of states (8 atoms, 243 k-points, 1,944-point k-mesh for the density of states): 18 s on 4 vCPUs (AMD EPYC).", "r²SCAN+SOC single point with density of states (8 atoms, 243 k-points, 1,944-point k-mesh for the density of states): 12 s on 16 vCPUs (AMD EPYC).", "Together these used 25 vCPU-minutes."]}}